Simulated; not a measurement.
{"formula": "TiNbO4", "space_group": "Cm", "property": "surface energy and work function", "of": {"face": "(0 0 1)", "terminations": ["half a plane of Nb, with TiO at 0.83 Å beneath it as cut", "half a plane of Nb, with O at 1.05 Å beneath it as cut"]}, "method": {"name": "r²SCAN on a slab", "program": "dft", "known_error": "In our r²SCAN tests on four faces of Fe and Ni, work functions were 0.25 to 1.0 eV too low, and Fe's mean surface energy matched measurement; other magnets' are untested."}, "notes": ["The slab was started in the crystal's magnetic order, and no other was tried at the face.", "The surface stress is rough: in our test on one face of a metal, it went from 0.8 to 1.9 N/m with the mesh and the thickness.", "The moments are sizes, for each element's outermost atoms, however deep those lie. Each is within a sphere whose radius is about 0.4 of its atom's shortest bond, so a change in that bond at the face changes the value by that alone.", "The cut leaves half of one plane on each side, and a face that ends in a whole plane can have very different values.", "The cut breaks 10.0 Nb–O (1.92 to 2.10 Å) and 6.6 Ti–O (1.93 to 1.99 Å) bonds per nm², for the two new faces together.", "The slab's two sides differ, so its energy and stress are their means, and any pair of numbers is in the order of the terminations.", "The slab's atoms weren't shaken in DFT, so any distortion that orders the orbitals at the face may have been missed. In our tests with a U on six faces whose ions have a choice of orbitals, shaking lowered two surface energies, by 12 and 23%.", "The slab is bare and stoichiometric. A learned potential (PET-OMat) chose its cut and starting positions, from which r²SCAN relaxed it, with its middle held. A reconstruction may have been missed, and no other thickness was tried.", "The remaining notes are on the crystal's structure and ground state.", "Without a U, r²SCAN can turn an insulating oxide or halide with moments into a metal.", "r²SCAN can give a metal moments that are too large, or that the real one lacks, and can choose the wrong order."], "caution": "Some of these results are doubtful; see the notes after them.", "values": {"mean_surface_energy_J_per_m2": 1.35, "work_function_eV": [3.85, 3.92], "mean_tensile_surface_stress_averaged_over_directions_N_per_m": 0.5, "outer_atoms_move_out_from_slab_middle_A": [{"Nb": -0.43}, {"Nb": -0.62}], "moment_within_spheres_of_topmost_atoms_μB": [{"Ti": 0.01}, {"Ti": 0.03}], "their_moment_within_spheres_in_the_crystal_μB": [{"Ti": 0.24}, {"Ti": 0.38}]}, "structure": {"cell": {"a": 8.993, "b": 6.694, "c": 7.334, "beta": 114.33}, "sites": [["Ti", "2a", 0, 0, 0], ["Ti", "2a", 0.0275, 0, 0.5329], ["Ti", "2a", 0.3323, 0, 0.8425], ["Nb", "2a", 0.3523, 0, 0.3507], ["Nb", "2a", 0.6706, 0, 0.6633], ["Nb", "2a", 0.6818, 0, 0.1677], ["O", "2a", 0.1077, 0, 0.8204], ["O", "2a", 0.2431, 0, 0.5444], ["O", "2a", 0.4426, 0, 0.1485], ["O", "2a", 0.5758, 0, 0.8786], ["O", "2a", 0.7692, 0, 0.4757], ["O", "2a", 0.9045, 0, 0.2134], ["O", "4b", -0.0023, 0.2838, 0.51], ["O", "4b", 0.1673, 0.2002, 0.1762], ["O", "4b", 0.3455, 0.2981, 0.8513]], "relaxed_in": "r²SCAN", "starting_structure": "a calculated one from the Alexandria database", "slab": {"atoms": 72, "thickness_A": 13.4, "surface_cell": {"a": 5.61, "b": 11.0, "gamma": 102.5}}}, "ground_state": {"method": "r²SCAN", "program": "dft", "energy_above_hull_meV_per_atom": 22, "magnetic_order": "antiferromagnetic"}, "notes_on_the_results": {"notes": ["In r²SCAN+U (U = 1.4 eV on Ti) the crystal has a gap of 0.15 eV. Here it's relaxed and cut without the U, which our slabs keep only for closed shells, or for magnets with a clear gap. The slab's d or f electrons may still have settled in other orbitals than the crystal's, which isn't checked directly.", "Another cut of this face gives 1.42 J/m², as the mean of its two sides.", "Another cut of this face gives 1.28 J/m², as the mean of its two sides."]}, "run_times": {"this_property": ["The learned potential PET-OMat, first guess at the structure, which DFT may not use (36 atoms): 14 s on 4 vCPUs (AMD EPYC).", "The learned potential PET-OMat, screening and relaxations of candidate slabs, 5 runs: from 16 s (at most 96 atoms) to 14 min (at most 171 atoms, 10 faces) on 16 vCPUs (AMD EPYC), summing to 33 min.", "r²SCAN relaxation in a fixed cell (144 atoms, 15 k-points, spin-polarised, cell with vacuum, 8 steps): 5.5 min on 32 vCPUs (Intel Xeon).", "r²SCAN relaxation in a fixed cell, 6 runs (spin-polarised, cell with vacuum): from 4.7 min (36 atoms, 49 k-points, 11 steps) to 36 min (108 atoms, 21 k-points, 16 steps) on 16 vCPUs (Intel Xeon), summing to 97 min.", "r²SCAN single point, 2 runs (spin-polarised): 4.3 min (72 atoms, 250 k-points) and 9.7 min (144 atoms, 28 k-points, cell with vacuum) on 32 vCPUs (Intel Xeon).", "r²SCAN single point, 9 runs (spin-polarised): from 3.6 min (36 atoms, 500 k-points) to 26 min (108 atoms, 40 k-points, cell with vacuum) on 16 vCPUs (Intel Xeon), summing to 93 min.", "Together these used 70 vCPU-hours.", "These runs were for 6 cuts of its faces together."]}}